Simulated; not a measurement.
{"formula": "Mg2V3O8", "space_group": "C2/m", "property": "refractive index and optical absorption", "method": {"name": "r²SCAN+U by independent particles, moved to HSE06's gap, without excitons, local fields, phonons or spin–orbit coupling", "program": "dft", "known_error": "We have no test on magnets, and in our tests on 54 other crystals with direct gaps over 1.2 eV, it missed the refractive index measured below the gap by 3% on average."}, "notes": ["HSE06 can hold up moments and open a false gap in a compound that is really a metal, as many with one d electron or a mixed valence are.", "The onsets share the error of HSE06's gap. In our tests on seven magnetic oxides of Ti or V, HSE06's gap was 0.9 to 2.2 eV wider than the measured one.", "The remaining notes are on the crystal's structure and ground state.", "r²SCAN+U can choose the wrong magnetic order, or give one to a crystal that really has none.", "A U can give moments to a compound with one d electron that really has none, as it does the metal SrVO₃, and VO₂, whose ions really pair."], "caution": "Some of these results are doubtful; see the notes after them.", "structure": {"cell": {"a": 10.312, "b": 5.971, "c": 4.773, "beta": 110.72}, "sites": [["Mg", "4i", 0.2754, 0, 0.8456], ["V", "2a", 0, 0, 0], ["V", "4h", 0, 0.27, 0.5], ["O", "4i", 0.1065, 0, 0.4006], ["O", "4i", 0.3961, 0, 0.5834], ["O", "8j", 0.1165, 0.2238, 0.8932]], "relaxed_in": "r²SCAN+U (U = 1 eV on V)", "starting_structure": "a calculated one from the Alexandria database"}, "values": {"refractive_index_at_long_wavelengths": 2.18, "electronic_permittivity": 4.77, "refractive_index_at_589_nm": 2.3, "refractive_index_at_589_nm_by_polarisation": {"at 4° from a": 2.08, "along b": 2.26, "nearly perpendicular to the ab plane": 2.53}, "birefringence_at_long_wavelengths": 0.353, "birefringence_at_589_nm": 0.446, "abbe_number": null, "onset_of_direct_absorption_at_1_per_μm_eV": 2.67, "onset_above_band_gap_eV": 0.34, "onset_of_direct_absorption_at_10_per_μm_eV": 2.93, "direct_absorption_at_589_nm_per_μm": 0, "efficiency_of_an_ideal_solar_cell_0.5_μm_thick_by_direct_absorption_percent": 8.6}, "ground_state": {"method": "r²SCAN+U", "program": "dft", "energy_above_hull_meV_per_atom": 55, "magnetic_order": "antiferromagnetic"}, "notes_on_the_results": {"notes": ["Every transition is moved up by 1.49 eV, which makes the least direct gap 2.47 eV, as in HSE06. The band gap in HSE06 is 2.33 eV, and without phonons nothing is absorbed between the two.", "The transition across r²SCAN+U's least direct gap is forbidden or nearly so: its Kane energy 2|p|²/m is under 0.01 eV. No transition at that point up to 3.0 eV higher has a mean Kane energy of 1 eV.", "Some polarisation reaches 1 per μm at 2.59 eV, and at 2.96 eV all of them do, a spread of 0.38 eV. The first polarisation lies nearly perpendicular to the ab plane and the last at 26° from a, 83° apart. In between, the strongest absorption falls back to 1.7 per μm, at 2.82 eV.", "Up to 9 eV, the mean ε₂, smoothed, has peaks of 2.0 at 3.0 eV, 4.8 at 5.3 eV and 7.0 at 8.2 eV.", "The mean index rises by 0.1427 from 656 to 486 nm, for an Abbe number of 9.1, which doesn't count, since the crystal absorbs at or near those wavelengths.", "Sunlight (AM1.5G) offers 8.4 mA/cm² above the band gap of 2.33 eV, of which a film 500 nm thick on a mirror, with no reflection at its front, absorbs 4.6 by direct transitions. With only the radiative loss of a perfect absorber with that gap, a film's efficiency would be 8.6%. That is as uncertain as the absorption near the edge.", "The shift exceeds the gap that it corrects, so the strength of the absorption near the edge is uncertain. Where that absorption is strong, the index is uncertain too, even at long wavelengths. In a magnet one shift for all transitions is crude, and those within an ion's own shell, which colour many such crystals, are missing.", "The remaining notes are on the crystal's structure and ground state.", "The crystal's relaxation began in space group P2 with 26 atoms in the primitive cell, and ended within 0.03 Å of the higher symmetry of space group C2/m.", "Another structure of this formula, one from the Materials Project in space group P31c, lies 12 meV per atom below the crystal.", "Relaxing the crystal in its magnetic order failed or led to another order, so its structure is not its own minimum."]}, "run_times": {"this_property": ["HSE06 single point with band energies (26 atoms, 30 k-points, bands at 7 k-points, spin-polarised): 1.9 min on 16 vCPUs (AMD EPYC).", "r²SCAN+U single point with independent-particle optics, 2 runs (26 atoms, 140 k-points, spin-polarised): 91 s (1 k-point for the optics, 62 empty bands) and 32 min (96 empty bands) on 16 vCPUs (AMD EPYC).", "Together these used 9.4 vCPU-hours."]}}